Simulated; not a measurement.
{"formula": "SrIrInGa", "space_group": "R3m", "property": "Mössbauer parameters", "of": {"nucleus": "193Ir"}, "method": {"name": "r²SCAN", "program": "dft", "known_error": "These runs use's own PAW data, which differ from the ground state's."}, "notes": ["Spin–orbit coupling is left out, which can move the gradients at and beside Ir and In. In our tests it moved some heavy elements' by next to nothing, and Bi's in Bi₂Se₃ by over half."], "values": {"sites": {"Ir": {"isomer_shift_mm_per_s": 0.43, "quadrupole_splitting_mm_per_s": 3.43, "Vzz_1e21_V_per_m2": 22.2, "asymmetry": 0, "Vzz_axis": "along c"}}}, "structure": {"cell": {"a": 4.404, "c": 17.309}, "sites": [["Sr", "3a", 0, 0, 0], ["Ir", "3a", 0, 0, 0.1989], ["In", "3a", 0, 0, 0.8014], ["Ga", "3a", 0, 0, 0.5469]], "relaxed_in": "r²SCAN", "starting_structure": "a calculated one from the Alexandria database"}, "ground_state": {"method": "r²SCAN", "program": "dft", "energy_above_hull_meV_per_atom": 135, "magnetic_order": "none"}, "notes_on_the_results": {"notes": ["The parameters are for atoms at rest. Velocities are for the γ ray of 73 keV. The splitting has the sign of eQVzz, for the ground level's tabulated quadrupole moment Q of +751 mb (Stone, IAEA, INDC(NDS)-0833, 2021).", "By Löwdin's projections in the DFT code, Ir's d orbitals hold 8.21 electrons, and dxy + dx²−y² − (dxz + dyz)/2 − dz² is −0.13, with z along the axis of Vzz. These counts move charge from anions to cations, so they compare only between sites with like neighbours, and to about 0.03 electron. A positive imbalance makes Vzz more positive, but uneven p orbitals, which aren't counted, often outweigh it.", "The isomer shift is against Ir metal, from the density at the nucleus by a straight line that is fitted to the measured shifts of 7 sites. So few sites make the known error itself unsure, and five of them are complex ions, which we calculated in salts of our own choice."]}, "run_times": {"this_property": ["r²SCAN single point with electric field gradients (4 atoms, 12,800 k-points): 1.9 min on 4 vCPUs (Intel Xeon).", "r²SCAN single point with electric field gradients on a coarser k-mesh as a check (4 atoms, 5,324 k-points): 53 s on 4 vCPUs (Intel Xeon).", "r²SCAN single point (4 atoms, 2,560 k-points): 60 s on 4 vCPUs (Intel Xeon).", "Together these used 15 vCPU-minutes."]}}